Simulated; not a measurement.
{"formula": "MgZn2S3", "space_group": "Cmc2_1", "property": "Seebeck coefficient against doping and temperature", "of": {"carriers": "holes"}, "method": {"name": "Boltzmann equation at a constant relaxation time, on r²SCAN's bands with spin–orbit coupling", "program": "The DFT code and BoltzTraP2 26.3.1", "known_error": "In our only tests with gaps over 1 eV in r²SCAN, on three oxides and TiCoSb, whose gaps reach 2.2 eV, it fell short of all 14 measured coefficients, typically by a third."}, "notes": ["BoltzTraP2 interpolated the bands from 106 k-points that symmetry leaves distinct, and misses further points near the edges by about 1 meV.", "Each mass is that of one parabolic band with as many holes and the same conductivity or Seebeck coefficient.", "The values without an axis are for grains of all orientations side by side.", "While one sign of carrier conducts, the coefficient depends on how the relaxation time changes with energy, and not on its length. The second set of values has scattering in proportion to the density of states, which in doped crystals missed measurements by more, nearly always falling short, and sometimes had the wrong sign.", "Doping only moves the Fermi level in the static crystal's bands, which is crude at 10²¹ per cm³. Phonon drag and polarons are left out, and whether the crystal can be so doped or so heated isn't calculated.", "The remaining notes are on the crystal's structure and ground state.", "The gap in r²SCAN is typically 20 to 30% too narrow, by our tests."], "caution": "Some of these results are doubtful; see the notes after them.", "structure": {"cell": {"a": 11.644, "b": 6.723, "c": 6.317}, "sites": [["Mg", "4a", 0, 0.1704, 0], ["Zn", "8b", 0.1686, 0.3349, 0.4986], ["S", "4a", 0, 0.1779, 0.6125], ["S", "8b", 0.1726, 0.3394, 0.1278]], "relaxed_in": "r²SCAN", "starting_structure": "a calculated one from the Alexandria database"}, "values": {"net_doping_per_cm3": [1e+18, 1e+19, 1e+20, 1e+21], "seebeck_coefficient_microvolt_per_K": {"300 K": [599, 402, 219, 80], "600 K": [707, 509, 314, 139], "900 K": [760, 562, 365, 177]}, "seebeck_coefficient_with_scattering_by_density_of_states_microvolt_per_K": {"300 K": [514, 319, 150, 53], "600 K": [636, 439, 249, 98], "900 K": [699, 501, 306, 131]}, "seebeck_coefficient_by_axis_microvolt_per_K": {"a": {"300 K": [603, 406, 221, 80], "600 K": [708, 510, 315, 138], "900 K": [759, 561, 363, 174]}, "b": {"300 K": [589, 393, 212, 80], "600 K": [702, 505, 310, 138], "900 K": [757, 558, 362, 174]}, "c": {"300 K": [605, 408, 223, 81], "600 K": [711, 513, 318, 141], "900 K": [765, 567, 370, 182]}}, "conductivity_over_relaxation_time_1e18_per_ohm_m_s": {"300 K": [0.019, 0.19, 1.9, 19], "600 K": [0.019, 0.19, 1.9, 19], "900 K": [0.019, 0.19, 1.9, 18]}, "conductivity_over_relaxation_time_by_axis_1e18_per_ohm_m_s": {"a": {"300 K": [0.018, 0.18, 1.8, 18], "600 K": [0.018, 0.18, 1.8, 18], "900 K": [0.018, 0.18, 1.8, 17]}, "b": {"300 K": [0.02, 0.2, 1.9, 19], "600 K": [0.019, 0.19, 1.9, 18], "900 K": [0.018, 0.18, 1.8, 18]}, "c": {"300 K": [0.019, 0.19, 1.9, 20], "600 K": [0.02, 0.2, 2.0, 20], "900 K": [0.02, 0.2, 2.0, 20]}}, "fermi_level_below_the_valence_band_top_eV": {"300 K": [-0.11, -0.05, 0.02, 0.15], "600 K": [-0.28, -0.16, -0.03, 0.14], "900 K": [-0.47, -0.29, -0.11, 0.11]}, "conductivity_mass_in_electron_masses": {"300 K": [1.5, 1.5, 1.5, 1.5], "600 K": [1.5, 1.5, 1.5, 1.5], "900 K": [1.5, 1.5, 1.5, 1.5]}, "seebeck_mass_in_electron_masses": {"300 K": [2.3, 2.3, 2.4, 2.8], "600 K": [2.6, 2.6, 2.7, 2.7], "900 K": [2.6, 2.6, 2.6, 2.6]}, "highest_power_factor_over_relaxation_time_1e10_W_per_m_K2_s": {"300 K": 13, "600 K": 37, "900 K": 58}, "doping_at_that_power_factor_per_cm3": {"300 K": 6e+20, "600 K": 1e+21, "900 K": 1e+21}, "seebeck_coefficient_at_that_power_factor_microvolt_per_K": {"300 K": 106, "600 K": 139, "900 K": 177}, "gap_of_these_bands_eV": 3.23}, "ground_state": {"method": "r²SCAN", "program": "dft", "energy_above_hull_meV_per_atom": 17, "magnetic_order": "none"}, "notes_on_the_results": {"notes": ["The bands have a gap of 3.23 eV, against a gap of 3.25 eV without spin–orbit coupling.", "Within 0.3 eV of their top, the valence bands have maxima at Γ (one valley, shared by 2 bands) and at Γ (one valley, 0.07 eV lower).", "The highest power factor is sought among the dopings of 10¹⁷ to 10²¹ per cm³ that give the coefficient the carriers' own sign, and leave the Fermi level within 0.5 eV of the gap. At 600 and 900 K it is still rising at one of those limits."]}, "run_times": {"this_property": ["r²SCAN+SOC single point with band energies, 3 runs (12 atoms, 36 k-points): from 14 s (bands at 36 k-points) to 20 s (bands at 59 k-points) on 16 vCPUs (AMD EPYC), summing to 49 s.", "BoltzTraP2, band interpolation and Boltzmann transport (12 atoms, 20 bands, 106 irreducible k-points): 6 s on 4 vCPUs (AMD EPYC).", "BoltzTraP2, band interpolation and search for valleys (12 atoms, 20 bands, 106 irreducible k-points): 3 s on 4 vCPUs (AMD EPYC).", "Together these used 14 vCPU-minutes."]}}